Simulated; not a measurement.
{"formula": "V4Ir5Zn", "space_group": "P4/mmm", "property": "orbital make-up of the electronic states", "method": {"name": "r²SCAN, with Löwdin's projections of the states", "program": "our DFT code", "known_error": "In our tests on 61 crystals, our DFT code and VASP agreed within 0.05 eV on a centre and 1 point on a share nine times in ten, but another choice of orbitals often changes a share by 10 to 60% of itself, and typically moves a centre by 0.1 eV, or by 0.3 for an early metal's d and 0.7 for a metal's p."}, "notes": ["Our DFT code projects the states on free atoms' orbitals, made orthogonal by Löwdin's method, and our own script averages over energy, so counts and shares are approximate.", "A shell's centre is the mean energy of the middle 80% of its filled states, over all its element's atoms, and its marks are the means around their 10% and 90% points. Its count includes its share of the bonds, so a formally empty shell has one too.", "In our tests against measurement (in arXiv:1505.05245 and arXiv:2007.11150), r²SCAN put the d states of Zn and Cd 1.6 to 3.2 eV too high.", "Energies are from the Fermi level, and states are counted down to −12 eV, or −17 for V 3d and Zn 3d. A shell may have gaps between its marks, so its centre is a mean and needn't be a level. Weight in a distant band can pull a mark far out, and the centre too.", "Densities of states are of both spins, and are converged to about 5%, except beside narrow peaks and in dips. Those at the Fermi level are averaged over about 0.1 eV, so beside a steep edge they take in its tail.", "The rest of the states lies in shells that aren't named, such as most elements' outer s, or in no orbital, as between the atoms. Most metals' empty p shells aren't projected on, so their neighbours' counts and shares take in part of that weight.", "These states are calculated without spin–orbit coupling, which would split Ir 5d.", "The remaining notes are on the crystal's structure and ground state.", "r²SCAN can give a metal moments that are too large, or that the real one lacks, and can choose the wrong order."], "caution": "The crystal's structure or ground state is in some doubt; see the notes after the results.", "structure": {"cell": {"a": 2.785, "c": 17.723}, "sites": [["V", "2g", 0, 0, 0.101], ["V", "2g", 0, 0, 0.3045], ["Ir", "1c", 0.5, 0.5, 0], ["Ir", "2h", 0.5, 0.5, 0.2007], ["Ir", "2h", 0.5, 0.5, 0.3978], ["Zn", "1b", 0, 0, 0.5]], "relaxed_in": "r²SCAN", "starting_structure": "a calculated one from the Alexandria database"}, "values": {"filled_shells": {"V 3d": {"electrons_per_atom": 3.8, "centre_eV": -2.39, "lower_mark_eV": -5.2, "upper_mark_eV": -0.4}, "Ir 5d": {"electrons_per_atom": 8.0, "centre_eV": -3.45, "lower_mark_eV": -5.6, "upper_mark_eV": -1.2}, "Zn 3d": {"electrons_per_atom": 10.0, "centre_eV": -7.28, "lower_mark_eV": -7.7, "upper_mark_eV": -6.0}}, "states_at_the_fermi_level_per_eV_per_atom": 0.64, "mean_states_per_eV_per_atom_in_ranges_from_the_fermi_level": {"−1.5 to 0 eV": 0.86, "−0.3 to 0 eV": 0.66, "0 to 0.3 eV": 0.69, "0 to 1.5 eV": 0.94}, "shares_at_the_fermi_level_percent": {"V 3d": 61, "Ir 5d": 29, "the rest": 10}, "states_at_the_fermi_level_per_eV_per_atom_of_its_element": {"V 3d": 0.98, "Ir 5d": 0.37, "Zn 3d": 0.013}}, "ground_state": {"method": "r²SCAN", "program": "our DFT code", "energy_above_hull_meV_per_atom": 30, "magnetic_order": "antiferromagnetic", "kind_of_order_is_decided_in_this_method": false}, "notes_on_the_results": {"notes": ["Within 1.5 eV of the Fermi level the density of states, per eV and atom and averaged over about 0.1 eV, is highest (1.35) at the upper end of that range. Within 1.5 eV of the Fermi level it is lowest (0.64) at the Fermi level.", "The remaining notes are on the crystal's structure and ground state.", "The magnetic order is undecided, since the lowest states are too close to rank with confidence.", "In its magnetic order, a distortion shifts atoms by up to 0.03 Å, which is averaged out in the structure that is given."]}, "run_times": {"this_property": ["Our DFT code, r²SCAN single point with density of states (40 atoms, 156 k-points, 552-point k-mesh for the density of states, spin-polarised): 9.1 min on 16 vCPUs (AMD EPYC)."]}}